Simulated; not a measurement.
{"formula": "CaAg8Ga4", "space_group": "I4/mmm", "property": "electric field gradients and quadrupole couplings", "method": {"name": "r²SCAN", "program": "dft", "known_error": "In our tests on 74 crystals, 83 quadrupole couplings of various elements lay typically 10% from the measured ones, and within 25% four times in five, though small ones can be far off."}, "notes": ["The gradients are for atoms at rest. Vzz is the tensor's principal value of largest size. A coupling is the size of eQVzz/h, for the isotope's tabulated quadrupole moment Q (Stone, IAEA, INDC(NDS)-0833, 2021). A site's number counts its element's sites in the structure's order."], "caution": "Some of these results are doubtful; see the notes after them.", "structure": {"cell": {"a": 9.356, "c": 5.296}, "sites": [["Ca", "2a", 0, 0, 0], ["Ag", "8i", 0.3485, 0, 0], ["Ag", "8j", 0.2824, 0.5, 0], ["Ga", "8f", 0.25, 0.25, 0.25]], "relaxed_in": "r²SCAN", "starting_structure": "a calculated one from the Alexandria database"}, "values": {"sites": {"Ca": {"Vzz_1e21_V_per_m2": -0.21, "asymmetry": 0.0, "isotope": "43Ca", "quadrupole_coupling_size_MHz": 0.204, "highest_NQR_line_MHz": 0.044}, "Ag1": {"Vzz_1e21_V_per_m2": -2.34, "asymmetry": 0.96}, "Ag2": {"Vzz_1e21_V_per_m2": -3.27, "asymmetry": 0.09}, "Ga": {"Vzz_1e21_V_per_m2": -2.06, "asymmetry": 0.52, "Vzz_axis": "at 71° to its shortest bond (to Ga)", "isotope": "69Ga", "quadrupole_coupling_size_MHz": 8.52, "highest_NQR_line_MHz": 4.45}}}, "ground_state": {"method": "r²SCAN", "program": "dft", "energy_above_hull_meV_per_atom": 31, "magnetic_order": "none"}, "notes_on_the_results": {"notes": ["At Ga, a coarser mesh of k-points changes the gradient by 11%.", "By Löwdin's projections, Ga's p orbital along the axis of Vzz holds 0.98 electrons, and the two across it 0.90 each on average. These counts move charge from anions to cations, so they compare only between sites with like neighbours, and to about 0.03 electron. In our tests an imbalance of under 0.2 electron followed the gradient poorly.", "At Ca, Ag1 and Ag2, a coarser mesh of k-points may change the gradient by up to a quarter, or by 0.04 × 10²¹ V/m² where it is small.", "Where the asymmetry is near 1, Vzz's sign and axis say little."]}, "run_times": {"this_property": ["r²SCAN single point with electric field gradients (13 atoms, 864 k-points): 17 s on 16 vCPUs (AMD EPYC).", "r²SCAN single point with electric field gradients (13 atoms, 384 k-points): 27 s on 4 vCPUs (AMD EPYC).", "r²SCAN single point (13 atoms, 384 k-points): 38 s on 4 vCPUs (AMD EPYC).", "Together these used 8.9 vCPU-minutes."]}}